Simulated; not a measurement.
{"series": "The hops that limit the travel of guests between the sites in zinc-blende BAs, at the charge +2", "what_changes": "the guest", "about": "These values are gathered from the members' own records, and the series may have further members that aren't given here. A pair of members is compared in the methods that have both. The methods disagree on it if two put it in opposite orders, each by more than any stated margin, and it's otherwise too close to tell if one is within that margin. Signs are counted likewise. A percentage is null where the mean size is within the margin. Agreement between methods doesn't show that they're right.", "quantities": [{"quantity": "the migration volume, in Å³", "methods_and_checks": ["Plane-wave PAW DFT, from supercells' stresses, with each method on its own lattice. This kind missed its check against measurements. The main methods missed five measured migration volumes, all small, by 93% of their mean size on average. Only one was in a host with a gap, germanium, where r²SCAN has the right sign but over twice the size. No saddle's anisotropy was checked. A migration volume can depend on the supercell's size, mostly in oxides and Ge. In r²SCAN a larger supercell changed 13 of 77 migration volumes by over 10% and 0.5 Å³, with a median of 19% among those. Ten of them were among the 32 in oxides, and two among the five in Ge."], "members": [{"member": "an interstitial Be", "r²SCAN": 2.7, "HSE06": 2.6, "PBEsol": 2.4}, {"member": "an interstitial Ca", "r²SCAN": 3.1, "HSE06": 2.9, "PBEsol": 2.9}, {"member": "an interstitial Hf", "r²SCAN": 3.4, "HSE06": 3.0, "PBEsol": 3.0}, {"member": "an interstitial Mg", "r²SCAN": 4.1, "HSE06": 3.9, "PBEsol": 3.8}, {"member": "an interstitial Zn", "r²SCAN": 2.8, "HSE06": 2.8, "PBEsol": 2.5}], "agreement": {"margin": 0.7, "all methods": {"on_each_member's_sign": {"agree": 5, "disagree": 0}, "on_each_pair's_order": {"agree": 3, "disagree": 0, "too_close_to_tell": 7}}, "HSE06 against r²SCAN": {"on_each_member's_sign": {"agree": 5, "disagree": 0}, "on_each_pair's_order": {"agree": 3, "disagree": 0, "too_close_to_tell": 7}, "mean_difference": -0.18, "mean_absolute_difference_as_percent_of_the_mean_size": 5.6, "mean_absolute_difference_in_changes_between_members_as_percent_of_their_mean_size": null}, "PBEsol against r²SCAN": {"on_each_member's_sign": {"agree": 5, "disagree": 0}, "on_each_pair's_order": {"agree": 3, "disagree": 0, "too_close_to_tell": 7}, "mean_difference": -0.3, "mean_absolute_difference_as_percent_of_the_mean_size": 9.3, "mean_absolute_difference_in_changes_between_members_as_percent_of_their_mean_size": null}}}]}